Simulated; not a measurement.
{"formula": "C32H34B2N4O4", "space_group": "P-1", "property": "Bader charges", "method": {"name": "r²SCAN+rVV10, with Bader's analysis of the density", "program": "our DFT code", "known_error": "In our tests on over 100 crystals, our DFT code's and VASP's mean charges of an element differed by 0.01 e in the median, and by about 0.3 e at most, in perchlorates, where our DFT code's match a calculation with all the electrons."}, "notes": ["Sites are numbered by element in the order of the structure's list, and are given only where an element's atoms differ by 0.05 e or more.", "A Bader charge is not an oxidation state: in a salt it's usually smaller, and in an alloy it also counts how the atoms share the space.", "Our own script averages the atoms' charges, and gives any maximum of the density on a bond between two like atoms of a non-metal or metalloid to those atoms."], "caution": "The crystal's structure or ground state is in some doubt; see the notes after the results.", "values": {"mean_charges_e": {"C": 0.08, "H": 0.11, "B": 2.3, "O": -1.44, "N": -1.26}, "charges_of_unlike_sites_e": {"C1": -0.03, "C2": -0.02, "C3": -0.03, "C4": -0.02, "C5": 0.59, "C6": -0.03, "C7": -0.05, "C8": -0.03, "C9": -0.04, "C10": 0.57, "C11": -0.03, "C12": -0.03, "C13": -0.67, "C14": 1.14, "C15": -0.02, "C16": -0.05, "H1": 0.02, "H2": 0.07, "H3": 0.02, "H4": 0.13, "H5": 0.04, "H6": 0.02, "H7": 0.0, "H8": 0.01, "H9": 0.07, "H10": 0.03, "H11": 0.08, "H12": 0.04, "H13": 0.03, "H14": 0.03, "H15": 0.02, "H16": 0.63, "H17": 0.63}, "mean_basin_volumes_Å3": {"C": 10.0, "H": 6.4, "B": 2.0, "O": 19.4, "N": 14.7}}, "structure": {"cell": {"a": 7.816, "b": 10.07, "c": 10.341, "alpha": 108.06, "beta": 106.83, "gamma": 104.47}, "sites": [["C", "2i", -0.006, 0.2788, 0.4444], ["C", "2i", 0.0089, 0.0306, 0.3527], ["C", "2i", 0.0293, 0.1949, 0.0424], ["C", "2i", 0.0901, 0.8735, 0.6054], ["C", "2i", 0.1853, 0.3441, 0.457], ["C", "2i", 0.1914, 0.0883, 0.3613], ["C", "2i", 0.1771, 0.4759, 0.1543], ["C", "2i", 0.1993, 0.3388, 0.1008], ["C", "2i", 0.2711, 0.5233, 0.8319], ["C", "2i", 0.286, 0.2463, 0.4139], ["C", "2i", 0.3052, 0.7593, 0.2721], ["C", "2i", 0.3302, 0.6127, 0.2128], ["C", "2i", 0.38, 0.3369, 0.1054], ["C", "2i", 0.4496, 0.5484, 0.5218], ["C", "2i", 0.4652, 0.525, 0.8369], ["C", "2i", 0.4916, 0.3899, 0.7847], ["H", "2i", 0.0239, 0.1089, 0.9443], ["H", "2i", 0.0644, 0.09, 0.6887], ["H", "2i", 0.1064, 0.7872, 0.9863], ["H", "2i", 0.0806, 0.6469, 0.5248], ["H", "2i", 0.0368, 0.4758, 0.1493], ["H", "2i", 0.0362, 0.1475, 0.125], ["H", "2i", 0.1676, 0.4083, 0.7867], ["H", "2i", 0.1538, 0.7453, 0.2274], ["H", "2i", 0.2354, 0.9239, 0.6148], ["H", "2i", 0.2138, 0.578, 0.7627], ["H", "2i", 0.268, 0.017, 0.3283], ["H", "2i", 0.2799, 0.5825, 0.9433], ["H", "2i", 0.3566, 0.8047, 0.3933], ["H", "2i", 0.372, 0.2842, 0.7441], ["H", "2i", 0.3879, 0.8422, 0.2436], ["H", "2i", 0.4311, 0.026, 0.8925], ["H", "2i", 0.4997, 0.8119, 0.7441], ["B", "2i", 0.4197, 0.1869, 0.0549], ["O", "2i", 0.3952, 0.1145, 0.9123], ["O", "2i", 0.486, 0.1288, 0.1552], ["N", "2i", 0.2677, 0.4927, 0.5081], ["N", "2i", 0.464, 0.3012, 0.4215]], "relaxed_in": "r²SCAN+rVV10", "starting_structure": "a measured one from the Crystallography Open Database"}, "ground_state": {"method": "r²SCAN+rVV10", "program": "our DFT code", "energy_above_hull_meV_per_atom": 167, "magnetic_order": "none"}, "notes_on_the_results": {"notes": ["The remaining notes are on the crystal's structure and ground state.", "Its volume ends 8% smaller than in the measured structure from which it began. The calculation leaves out thermal and zero-point expansion.", "In our tests on crystals of molecules, so narrow a gap in r²SCAN+rVV10 was typically 25 to 40% narrower than HSE06's, which may itself be too narrow."]}, "run_times": {"this_property": ["Our DFT code, r²SCAN+rVV10 single point with Bader charges (76 atoms, 80 k-points): 53 s on 16 vCPUs (AMD EPYC)."]}}